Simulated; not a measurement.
{"subject": "Diffusion of one Ga adatom on monolayer 1T-ZrS₂", "series": ["Adatoms on monolayer 1T-ZrS₂, in which the adatom changes", "Ga adatoms on free-standing monolayers, in which the monolayer changes"], "substrate": "The cell has Zr₁₆S₃₂ and one adatom, in 14.71 × 14.71 Å at 60°, and is 18.4 Å high. The sheet is free-standing, with no atom held, and its unstrained r²SCAN+rVV10 lattice constant is 3.678 Å. The clean slab was relaxed in each semilocal method, also from one random shake, which found nothing lower by over 0.02 eV.", "method": {"r²SCAN+rVV10": "Plane-wave PAW in the DFT code, with a cutoff of 450 eV (the middle of a smooth one), 2 × 2 k-points centred on Γ, Gaussian smearing of 0.01 eV extrapolated to zero, and a dipole correction. Spin is collinear, with a free moment. Each site and saddle is converged to 0.03 eV/Å on DFT's own forces, and each saddle's DFT curvature along its path is negative or nearly zero, unless a doubt says otherwise. Forces had an SCF tolerance of 1e-6 eV an atom, which is looser than the default. Each energy had the default, and the program's search for lower electronic states.", "rev-vdW-DF2": "Converged in the same way at its own lattice constant (-0.4%), with a cutoff of 420 eV. Its points began at r²SCAN+rVV10's, and it had no search of its own for other sites or paths.", "PBEsol": "Converged in the same way at its own lattice constant (-1.2%), with a cutoff of 420 eV. Its points began at r²SCAN+rVV10's, and it had no search of its own for other sites or paths.", "HSE06+D3(BJ)": "Single points on r²SCAN+rVV10's structures, at 420 eV, with the search for lower electronic states. D3 has its published weights, under which its coefficients can jump along a path, so the barriers are HSE06's without it. Only each route's highest saddle was repeated.", "search": "The learned potential PET-MAD-S v1.6.0, corrected to this case's 15 r²SCAN+rVV10 points, proposed the structures. From 8 unlike places it found 2 sites and traced 2 paths between sites. Exchange with the surface's atoms isn't covered. Every energy here is DFT's, but which sites a saddle joins, and the stability of each point in other directions, rest on that corrected potential.", "left_out": "The energies have no zero-point or thermal part, and no spin–orbit coupling. The cell is neutral, and the surface has no defects but those named."}, "known_errors": ["Against 87 measured barriers on flat faces, mostly of metals, r²SCAN+rVV10's median error is 26% (0.08 eV), more often too high than too low, which misses our mark of 20%. Between cases that share an adatom or a substrate and differ by over 0.1 eV, it has the right order in 169 of 186 pairs, with a mean error of 47% of the mean difference. The measurements have errors too, and those of different laboratories sometimes differ severalfold. Only 9 of them aren't on metals (Ge(001), Si(001), TiO2(110), graphene), and there the median error is 31% (0.09 eV), or 26% in PBEsol.", "Against 26 measured adsorption energies of metal atoms, nearly all on metals, r²SCAN+rVV10's median error is 26% (0.53 eV; always guessing the measured median gives 15%), and it binds too strongly in 21. That misses our mark of 10%.", "A harder search from other starts, begun on another potential, was made for 10 random cases of this sort. It changed 1 of 8 barriers by over 0.03 eV (+0.03 eV), and 1 more had a value in only one of the searches. Rearranged structures are only met by chance, and it met one over 0.1 eV below the usual search's lowest in none of those cases. In one its lowest site was 0.4 eV (15%) higher.", "In 5 random cases on sheets, a wider cell changed barriers by a mean of 0.01 eV (2% of their mean size) and at most 0.02 eV, and adsorption energies by a mean of 0.03 eV (1% of their mean size) and at most 0.08 eV. In 1 case the larger cell gave no barrier."], "meanings": "An adsorption energy is from the clean slab and the free atom, and is negative where the atom binds. A barrier for hopping is the highest saddle on the lowest route that was found from the adatom's lowest site to a copy of it, less that site's energy. A structure counts as rearranged, and not as a site, if an atom of the slab has left its place, or if the adatom lies over 2 Å below where it would touch the slab from above (by covalent radii).", "doubts": ["Some of these results are doubtful; see the notes after them."], "energies_eV": {"barrier for hopping, in the easiest direction": {"r²SCAN+rVV10": 0.143, "rev-vdW-DF2": 0.129, "PBEsol": 0.193, "HSE06": 0.127}, "adsorption energy": {"r²SCAN+rVV10": -2.502, "rev-vdW-DF2": -2.591, "PBEsol": -2.857, "HSE06+D3(BJ)": -2.466}}, "agreement_between_methods": ["The barrier for hopping spans 0.066 eV among these 4 methods, or 45% of their mean size.", "The adsorption energy spans 0.391 eV among these 4 methods, or 15% of their mean size.", "They agree on the sign of each energy that more than one of them gives."], "rates_per_second": {"about": "At 25, 100, 250 and 400 °C, for crossing one copy of that saddle from the site that its barrier counts from, by transition-state theory with no tunnelling or recrossing. Every method takes r²SCAN+rVV10's prefactors, which treat the adatom alone, on a held slab, as a quantum harmonic oscillator. The prefactors haven't been checked against measurements, and an error of 0.1 eV in a barrier changes a rate 49-fold at 25 °C and 5.6-fold at 400 °C.", "hopping, in the easiest direction": {"prefactor": "1.8e12, 1.8e12, 1.8e12, 1.8e12 (from vibrations of 2.2, 2.2 and 3.4 THz at the site, and 2.5 and 3.7 THz across the saddle)", "note": "The barrier is under 3 kT from 250 °C in rev-vdW-DF2 and HSE06, and from 400 °C in r²SCAN+rVV10. The motion is then no longer by separate hops, and the rate is only a scale.", "r²SCAN+rVV10": "6.7e9, 2.1e10, 7.3e10, 1.5e11", "rev-vdW-DF2": "1.2e10, 3.2e10, 1.0e11, 1.9e11", "PBEsol": "9.6e8, 4.3e9, 2.4e10, 6.3e10", "HSE06": "1.2e10, 3.4e10, 1.0e11, 2.0e11", "fastest_over_slowest": "13, 7.8, 4.3, 3.1"}}, "routes_in_r²SCAN+rVV10": {"barrier for hopping, in the easiest direction": "Routes of this height span the whole plane. On the corrected potential one of them has 2 moves, of 2.1 and 2.1 Å, and advances by (1.8, -3.2) Å."}, "sites_and_saddles_in_r²SCAN+rVV10": {"lowest site": {"place": "the site above a chalcogen of the lower plane", "nearest_neighbours_A": "3 S at 2.68, 3 Zr at 3.87", "height_over_the_clean_slab's_outermost_atom_A": 1.68, "most_displaced_atom_of_the_slab": "Zr, by 0.10 Å", "adatom's_Bader_charge_e": 0.7, "adatom's_Hirshfeld_moment_muB": 0.0, "atoms_around_the_adatom_A": "Ga 0.00 0.00 0.00; S 1.80 -1.04 -1.68; S 0.00 2.08 -1.68; S -1.80 -1.04 -1.68; Zr 1.86 1.08 -3.22; Zr 0.00 -2.15 -3.22; Zr -1.86 1.08 -3.22"}, "saddle of the hop": {"energy_over_the_lowest_site_eV": 0.143, "place": "1.0 Å from the site above Zr", "nearest_neighbours_A": "2 S at 2.60, 1 S at 3.58, 1 Zr at 3.64", "height_over_the_clean_slab's_outermost_atom_A": 1.83, "most_displaced_atom_of_the_slab": "Zr, by 0.22 Å", "adatom's_Bader_charge_e": 0.69, "adatom's_Hirshfeld_moment_muB": 0.0, "adatom's_rough_share_of_the_motion_along_the_path": 0.96, "atoms_around_the_adatom_A": "Ga 0.00 0.00 0.00; S 1.79 0.04 -1.88; S -1.79 0.04 -1.88; S 0.00 -3.06 -1.86; Zr 0.00 -1.04 -3.49; S 0.00 3.19 -1.83"}, "other site 1": {"energy_over_the_lowest_site_eV": 0.041, "place": "the site above Zr", "nearest_neighbours_A": "3 S at 2.71, 1 Zr at 3.47", "height_over_the_clean_slab's_outermost_atom_A": 1.73, "most_displaced_atom_of_the_slab": "Zr, by 0.31 Å", "adatom's_Bader_charge_e": 0.67, "adatom's_Hirshfeld_moment_muB": 0.0, "atoms_around_the_adatom_A": "Ga 0.00 0.00 0.00; S 1.76 1.02 -1.79; S 0.00 -2.04 -1.79; S -1.76 1.02 -1.79; Zr 0.00 0.00 -3.47; S 3.65 -2.11 -1.71; S 0.00 4.22 -1.71; S -3.65 -2.11 -1.71"}}, "clean_surface": {"band_edges_on_a_Γ_centred_3x3_mesh_from_the_vacuum_eV": {"r²SCAN+rVV10": [-6.8, -5.26], "HSE06+D3(BJ)": [-7.11, -5.08]}, "the_same_at_the_k_points_of_the_adatom's_runs,_which_can_miss_the_edges": {"r²SCAN+rVV10": [-6.8, -5.27], "HSE06+D3(BJ)": [-7.11, -5.08]}}, "free_atom": {"moment_muB": {"r²SCAN+rVV10": 1.0, "rev-vdW-DF2": 1.0, "PBEsol": 1.0, "HSE06+D3(BJ)": 1.0}}, "notes_on_the_results": {"doubts": ["In r²SCAN+rVV10 the lowest site, saddle of the hop and other site 1 have partly filled or nearly touching levels, so the energy and moment there may depend on the cell and the k-mesh, and no polaron was sought.", "For the lowest site, the program warned in HSE06+D3(BJ) that D3's coefficients switch near this geometry, which affects the adsorption energy.", "For the lowest site and saddle of the hop, the program warned in HSE06+D3(BJ) of excitonic instability.", "For the lowest site and saddle of the hop, the program warned in HSE06+D3(BJ) that the state's uneven filling of the k-points may be an artefact of exact exchange.", "In HSE06+D3(BJ) the lowest site and saddle of the hop have partly filled or nearly touching levels, so the energy and moment there may depend on the cell and the k-mesh, and no polaron was sought."]}, "run_times": ["r²SCAN+rVV10 scan of a sheet's lattice constant in the DFT code (3 atoms): 15 s on 8 vCPUs (AMD EPYC).", "r²SCAN+rVV10 relaxation of a clean slab (48 atoms): 91 s on 16 vCPUs (AMD EPYC).", "search for sites and paths on the learned potential PET-MAD-S v1.6.0 (49 atoms): 33 s on 8 vCPUs (AMD EPYC).", "r²SCAN+rVV10 single points that steer the search in the DFT code, 4 runs (49 atoms): 11 to 18 s each on one H100.", "search for sites and paths on the learned potential PET-MAD-S v1.6.0, corrected to the DFT points so far, 2 runs (49 atoms): 107 to 127 s each on 8 vCPUs (AMD EPYC, Intel Xeon).", "r²SCAN+rVV10 points that settle a minimum, and its search for lower states, in the DFT code, 2 runs (49 atoms): 36 to 37 s each on one H100.", "r²SCAN+rVV10 points that settle a saddle, and its search for lower states, in the DFT code (49 atoms): 33 s on one H100.", "r²SCAN+rVV10 single point of a clean slab, with the search for lower states, in the DFT code (48 atoms): 91 s on 16 vCPUs (AMD EPYC).", "r²SCAN+rVV10 states of a free atom in the DFT code (1 atoms): 423 s on 8 vCPUs (Intel Xeon).", "r²SCAN+rVV10 single point of a clean slab, for its band edges, in the DFT code (48 atoms): 8 s on one H200.", "r²SCAN+rVV10 single points for the adatom's vibrations in the DFT code, 2 runs (49 atoms): 15 to 17 s each on one H100.", "rev-vdW-DF2 scan of a sheet's lattice constant in the DFT code (3 atoms): 20 s on 8 vCPUs (AMD EPYC).", "rev-vdW-DF2 relaxation of a clean slab, 2 runs (48 atoms): 13 to 60 s each on 16 vCPUs (AMD EPYC).", "rev-vdW-DF2 single point of a clean slab, with the search for lower states, in the DFT code (48 atoms): 45 s on 16 vCPUs (AMD EPYC).", "rev-vdW-DF2 states of a free atom in the DFT code (1 atoms): 117 s on 8 vCPUs (AMD EPYC).", "rev-vdW-DF2 points that settle a minimum, and its search for lower states, in the DFT code, 2 runs (49 atoms): 26 to 27 s each on one H100.", "rev-vdW-DF2 points that settle a saddle, and its search for lower states, in the DFT code (49 atoms): 29 s on one H100.", "PBEsol scan of a sheet's lattice constant in the DFT code (3 atoms): 11 s on 8 vCPUs (AMD EPYC).", "PBEsol relaxation of a clean slab, 2 runs (48 atoms): 12 to 39 s each on 16 vCPUs (AMD EPYC).", "PBEsol single point of a clean slab, with the search for lower states, in the DFT code (48 atoms): 30 s on 16 vCPUs (AMD EPYC).", "PBEsol states of a free atom in the DFT code (1 atoms): 41 s on 8 vCPUs (AMD EPYC).", "PBEsol points that settle a minimum, and its search for lower states, in the DFT code, 2 runs (49 atoms): 27 to 38 s each on one H100.", "PBEsol points that settle a saddle, and its search for lower states, in the DFT code (49 atoms): 26 s on one H100.", "HSE06+D3(BJ) single point of a clean slab, with the search for lower states, in the DFT code (48 atoms): 27 s on one H200.", "HSE06+D3(BJ) states of a free atom in the DFT code (1 atoms): 130 s on 8 vCPUs (Intel Xeon).", "HSE06+D3(BJ) single point of a clean slab, for its band edges, in the DFT code (48 atoms): 14 s on one H200.", "HSE06+D3(BJ) single points, with the search for lower states, in the DFT code (49 atoms): 64 s on one H100."]}